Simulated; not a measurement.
{"formula": "InSe", "space_group": "P-6m2", "property": "Bader charges", "method": {"name": "r²SCAN+rVV10, with Bader's analysis of the density", "program": "our DFT code", "known_error": "In our tests on over 100 crystals, our DFT code's and VASP's mean charges of an element differed by 0.01 e in the median, and by about 0.3 e at most, in perchlorates, where our DFT code's match a calculation with all the electrons."}, "notes": ["A Bader charge is not an oxidation state: in a salt it's usually smaller, and in an alloy it also counts how the atoms share the space.", "Our own script averages the atoms' charges, and gives any maximum of the density on a bond between two like atoms of a non-metal or metalloid to those atoms."], "caution": "The crystal's structure or ground state is in some doubt; see the notes after the results.", "structure": {"cell": {"a": 4.019, "c": 16.835}, "sites": [["In", "2g", 0, 0, 0.0827], ["In", "2h", "1/3", "2/3", 0.4173], ["Se", "2g", 0, 0, 0.342], ["Se", "2i", "2/3", "1/3", 0.158]], "relaxed_in": "r²SCAN+rVV10", "starting_structure": "a calculated one from the Materials Project"}, "values": {"mean_charges_e": {"In": 0.76, "Se": -0.76}, "mean_basin_volumes_Å3": {"In": 24.6, "Se": 34.3}}, "ground_state": {"method": "r²SCAN+rVV10", "program": "our DFT code", "energy_above_hull_meV_per_atom": 0, "magnetic_order": "none"}, "notes_on_the_results": {"notes": ["The remaining notes are on the crystal's structure and ground state.", "At its size, the gap in r²SCAN+rVV10 is typically 20 to 40% too narrow, by our tests, and can be under half the real one."]}, "run_times": {"this_property": ["Our DFT code, r²SCAN+rVV10 single point with Bader charges (8 atoms, 243 k-points): 15 s on 4 vCPUs (AMD EPYC)."]}}